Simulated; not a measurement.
{"formula": "ZrCuAu2", "space_group": "Pmmn", "property": "Mössbauer parameters", "of": {"nucleus": "197Au"}, "method": {"name": "r²SCAN", "program": "dft", "known_error": "Those of linear gold(I) were 11 to 38% too small, and those of square-planar gold(III) up to 1.9 mm/s off, most of all where the measured one is near zero."}, "notes": ["Spin–orbit coupling is left out, which can move the gradients at and beside Au. In our tests it moved some heavy elements' by next to nothing, and Bi's in Bi₂Se₃ by over half.", "The line was fitted to shifts from −1.47 to +2.45 mm/s, so one outside that range may be further off."], "values": {"sites": {"Au": {"isomer_shift_mm_per_s": null, "quadrupole_splitting_mm_per_s": 0.96, "Vzz_1e21_V_per_m2": 8.97, "asymmetry": 0.22, "Vzz_axis": "at 35° to its shortest bond (to Cu)"}}}, "structure": {"origin_choice": 2, "cell": {"a": 4.728, "b": 6.088, "c": 4.744}, "sites": [["Zr", "2a", 0.25, 0.25, 0.1636], ["Cu", "2b", 0.25, 0.75, 0.1809], ["Au", "4e", 0.25, 0.5089, 0.6772]], "relaxed_in": "r²SCAN", "starting_structure": "a calculated one from the Alexandria database"}, "ground_state": {"method": "r²SCAN", "program": "dft", "energy_above_hull_meV_per_atom": 46, "magnetic_order": "none"}, "notes_on_the_results": {"notes": ["The parameters are for atoms at rest. Velocities are for the γ ray of 77.3 keV. The splitting has the sign of eQVzz, for the ground level's tabulated quadrupole moment Q of +547 mb (Stone, IAEA, INDC(NDS)-0833, 2021).", "At Au the isomer shift comes out as +4.56 mm/s.", "By Löwdin's projections in the DFT code, Au's d orbitals hold 9.59 electrons, and dxy + dx²−y² − (dxz + dyz)/2 − dz² is −0.02, with z along the axis of Vzz. These counts move charge from anions to cations, so they compare only between sites with like neighbours, and to about 0.03 electron. A positive imbalance makes Vzz more positive, but uneven p orbitals, which aren't counted, often outweigh it.", "The isomer shift is against a source in Pt, from the density at the nucleus by a straight line that is fitted to the measured shifts of 12 sites. It misses those by nearly a fifth of their range, so the shift isn't given as a value."]}, "run_times": {"this_property": ["r²SCAN single point with electric field gradients (8 atoms, 2,860 k-points): 1.9 min on 4 vCPUs (Intel Xeon).", "r²SCAN single point with electric field gradients on a coarser k-mesh as a check (8 atoms, 1,400 k-points): 51 s on 4 vCPUs (Intel Xeon).", "r²SCAN single point (8 atoms, 640 k-points): 43 s on 4 vCPUs (AMD EPYC).", "Together these used 14 vCPU-minutes."]}}